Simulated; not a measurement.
{"formula": "Al2BiSb", "space_group": "I-42d", "property": "surface energy and band edges", "of": {"face": "(1 1 0)", "termination": "Al2BiSb, with Al2BiSb at 2.21 Å beneath it as cut"}, "method": {"name": "r²SCAN+rVV10 on a slab, with HSE06 for the band edges that are marked so", "program": "dft", "known_error": "In our tests on ten faces, ionisation energies were on average 0.4 eV off in HSE06 and 0.8 in r²SCAN, and up to 1.1 and 1.7 too low (MgO), and seven faces' affinities 0.3 and 0.4 eV off on average, and up to 0.9 and 1.2; the surface energy is untested."}, "notes": ["The band edges are the crystal's own, and leave out the face's states in the gap.", "The cut breaks 3.6 Al–Bi (2.74 Å) and 3.6 Al–Sb (2.67 Å) bonds per nm², for the two new faces together.", "The slab is bare and stoichiometric. A learned potential (PET-OMat) chose its cut and starting positions, from which r²SCAN+rVV10 relaxed it, with its middle held. A reconstruction may have been missed.", "The remaining notes are on the crystal's structure and ground state.", "The ground state's two gaps alone don't show whether spin–orbit coupling has inverted the bands.", "Without spin–orbit coupling, the gap in r²SCAN+rVV10 of a compound of Pb, Bi or Po can be far wider than the real one, as it is in PbTe and Bi₂Te₃.", "With spin–orbit coupling a gap in r²SCAN+rVV10 is usually too narrow, unless the bands are inverted, so it needn't be nearer the real one than the gap without."], "caution": "Some of these results are doubtful; see the notes after them.", "structure": {"cell": {"a": 6.247, "c": 12.489}, "sites": [["Al", "8d", 0.2591, 0.25, 0.125], ["Bi", "4a", 0, 0, 0], ["Sb", "4b", 0, 0, 0.5]], "relaxed_in": "r²SCAN+rVV10", "starting_structure": "a calculated one from the Alexandria database", "slab": {"atoms": 40, "thickness_A": 22.1, "surface_cell": {"a": 7.65, "b": 7.65, "gamma": 109.5}}}, "values": {"surface_energy_J_per_m2": 0.67, "ionisation_energy_eV": 4.77, "electron_affinity_eV": 3.67, "ionisation_energy_hse06_eV": 4.89, "electron_affinity_hse06_eV": 3.61, "gap_at_face_eV": 0.74, "empty_surface_states_below_conduction_bottom_eV": 0.35, "tensile_surface_stress_averaged_over_directions_N_per_m": 0.6, "outer_atoms_move_out_from_slab_middle_A": {"Al": -0.55, "Bi": 0.32, "Sb": 0.25}}, "ground_state": {"method": "r²SCAN+rVV10", "program": "dft", "energy_above_hull_meV_per_atom": 14, "magnetic_order": "none"}, "notes_on_the_results": {"notes": ["The values leave out spin–orbit coupling, which takes the crystal's gap from 1.10 to 0.71 eV, and can move both band edges. If it inverts the bands, the real face may have states that cross the gap."]}, "run_times": {"this_property": ["The learned potential PET-OMat, first guess at the structure, which DFT may not use (8 atoms): 7 s on 4 vCPUs (AMD EPYC).", "The learned potential PET-OMat, screening and relaxations of candidate slabs, 3 runs (at most 128 atoms): from 83 s (1 face) to 4.1 min (13 faces) on 16 vCPUs (AMD EPYC), summing to 7.1 min.", "r²SCAN+rVV10 relaxation in a fixed cell, 11 runs (cell with vacuum): from 13 s (16 atoms, 9 k-points, 8 steps) to 1.7 min (64 atoms, 8 k-points, 8 steps) on 16 vCPUs (AMD EPYC), summing to 9.4 min.", "r²SCAN+rVV10 single point, 20 runs: from 11 s (24 atoms, 9 k-points, cell with vacuum) to 2.0 min (64 atoms, 36 k-points, cell with vacuum) on 16 vCPUs (AMD EPYC), summing to 16 min.", "r²SCAN+rVV10 single point, 6 runs: from 13 s (8 atoms, 128 k-points) to 36 s (16 atoms, 105 k-points) on 4 vCPUs (AMD EPYC), summing to 1.9 min.", "r²SCAN+rVV10 single point with band energies, 4 runs (cell with vacuum): from 34 s (24 atoms, 25 k-points, bands at 16 k-points) to 2.6 min (64 atoms, 15 k-points, bands at 17 k-points) on 16 vCPUs (AMD EPYC), summing to 6.0 min.", "r²SCAN+rVV10 single point with band energies, 2 runs (8 atoms, bands at 1 k-point): 6 s (32 k-points) and 7 s (75 k-points) on 4 vCPUs (AMD EPYC).", "HSE06 single point with band energies (8 atoms, 75 k-points, bands at 3 k-points): 32 s on 16 vCPUs (AMD EPYC).", "HSE06 single point, 5 runs (cell with vacuum): from 26 s (16 atoms, 9 k-points) to 3.1 min (48 atoms, 6 k-points) on 16 vCPUs (AMD EPYC), summing to 8.9 min.", "Together these used 13 vCPU-hours.", "These runs were for 5 cuts of its faces together."]}}